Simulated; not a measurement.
{"formula": "Ag2BeSnSe4", "space_group": "I-4", "property": "point defect", "of": {"defect": "Ag vacancy", "site": ["Ag", "2a", 0, 0, 0]}, "method": {"name": "r²SCAN+rVV10 supercell at one k-point, searched from several starting structures in PBEsol, corrected for its size, and set against HSE06's band edges", "program": "VASP 6.6.1, with our DFT code for the band edges and the permittivity, and pydefect 0.10.1 for the correction", "known_error": "This sort of defect wasn't checked systematically, but donors' levels deeper than 0.1 eV were 0.4 eV from measured ones on average, and anion vacancies' 0.6 eV; formation energies were 0.5 eV off for Schottky and Frenkel pairs, nearly all in halides, and a like calculation of neutral oxygen vacancies was 0.8 eV off."}, "notes": ["Charges from +1 to −1 were calculated, in a supercell of 48 atoms whose images lie 10.9 Å apart. There, at one mean-value k-point, away from Γ, VASP relaxed seven defect structures with PBEsol, and then, with r²SCAN+rVV10, the best at each charge that the defect held. A relaxation stops, often at its first step in the second functional, once it is predicted to gain under 4 meV more in the first or 8 meV in the second, and that gain is counted. One that runs out of steps may have up to 50 meV left. The size correction (after Kumagai and Oba) uses a static permittivity of 10.9 to 11.1 by axis. Of two sites it is on the one that is lowest at a charge of −1, by 0.08 eV in PBEsol. Its other charges were started only there, and on another site its levels may differ.", "The remaining notes are on the crystal's structure and ground state.", "r²SCAN+rVV10 puts Cu's and Ag's filled d levels too high, so such a compound's gap is typically 0.6 to 1.1 eV too narrow, and can close."], "structure": {"cell": {"a": 5.965, "c": 10.844}, "sites": [["Ag", "2a", 0, 0, 0], ["Ag", "2c", 0, 0.5, 0.25], ["Be", "2b", 0, 0, 0.5], ["Sn", "2d", 0, 0.5, 0.75], ["Se", "8g", 0.2159, 0.227, 0.6127]], "relaxed_in": "r²SCAN+rVV10", "starting_structure": "a calculated one from the Alexandria database"}, "values": {"host_band_gap_eV": 1.43, "stable_charges": [0, -1], "transition_levels": [{"charges": "0/-1", "above_valence_band_eV": 0.06, "below_conduction_band_eV": 1.37, "kind": "shallow acceptor"}], "formation_energy_with_fermi_level_at_valence_band_top_eV": {"0": 0.91, "-1": 0.97}, "formation_energy_with_fermi_level_in_mid_gap_eV": 0.26, "growth_for_these_energies": {"favours_the_defect": "most", "chemical_potentials_from_elements_at_0_K_eV": {"Ag": -0.17}, "in_equilibrium_with": ["the phases into which the crystal would decompose, in its place", "solid BeSe from the Materials Project", "solid SnSe₂ from the Materials Project", "solid AgSe₂ (structure by analogy)"]}, "opposite_growth": {"chemical_potentials_from_elements_at_0_K_eV": {"Ag": -0.1}, "in_equilibrium_with": ["the phases into which the crystal would decompose, in its place", "solid BeSe from the Materials Project", "solid Ag₈SnSe₆ from the Materials Project", "solid AgSnSe₂ from the Materials Project"], "adds_to_formation_energy_eV": 0.07}}, "ground_state": {"method": "r²SCAN+rVV10", "program": "our DFT code", "energy_above_hull_meV_per_atom": 15, "magnetic_order": "none"}, "notes_on_the_results": {"notes": ["Aligned by the mean electrostatic potential, HSE06's valence-band top lies 0.36 eV below r²SCAN+rVV10's, and its conduction-band bottom 0.22 eV above r²SCAN+rVV10's, whose gap is 0.85 eV with the supercell's settings. These values leave out spin–orbit coupling, which narrows the ground state's gap by 0.04 eV. Unless it is said below, a deep level stays put while those edges move, so its depth changes by that edge's shift.", "The level (0/−1) is shallow: no deeper state of its hole was found by a search that began in PBEsol, and a hydrogen-like model with a calculated band mass of 0.56 free-electron masses binds it by roughly 0.063 eV.", "At a charge of −1, its 4 nearest Se (at first 2.65 Å away) move about 0.2 Å inwards.", "These energies put the crystal 15 meV per atom above its competing phases of other formulas, which is within the functional's error, so it is taken as level with them, which narrows the chemical potentials' range or fixes them.", "With the Fermi level less than 0.46 eV below the conduction-band bottom its energy is below zero, so it would form until it had pushed the Fermi level back."]}, "run_times": {"this_property": ["Our DFT code, r²SCAN single point, 2 runs (8 atoms): 10 s (4×4×4 k-mesh) and 19 s (200 k-points) on 4 vCPUs (AMD EPYC).", "Our DFT code, r²SCAN single point with band energies, 3 runs (8 atoms): from 12 s (5×5×5 k-mesh, bands at 4 k-points) to 32 s (128 k-points, bands at 97 k-points) on 4 vCPUs (AMD EPYC), summing to 59 s.", "Our DFT code, HSE06 single point with band energies (8 atoms, 75 k-points, bands at 2 k-points): 68 s on 16 vCPUs (AMD EPYC).", "Our DFT code, r²SCAN DFPT Γ-point phonons, permittivity and Born charges with their ground state (8 atoms, 128 k-points, 9×9×9 k-mesh for the density and further k-points of its own for the field's response): 1.9 min on 16 vCPUs (AMD EPYC).", "pydefect, finite-size charge corrections, 6 runs: 2 to 3 s each on 4 vCPUs (AMD EPYC), summing to 13 s.", "Its runs, timed or not, include those on the perfect crystal, and any on an element, but not those behind its hull of competing phases."]}}